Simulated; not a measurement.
{"formula": "SrCe(AsO4)2", "space_group": "I-4", "property": "relaxed structure and formation energy", "method": {"name": "r²SCAN", "program": "dft", "known_error": "On oxides and halides in our tests, it missed measured formation enthalpies by 0.07 eV per atom and volumes by 1% on average. Its competing phases and elements may have used any of our builds. Put on one zero, their energies agreed within 0.13 meV per atom in nine of ten, but about one magnetic run in fifty ended in another state."}, "notes": ["A learned potential took the relaxation's first steps, and DFT finished it. No distortion of lower symmetry was looked for, except any that an order of spins or orbitals brings, so the crystal may be unstable against one.", "The hull is built from a list of measured and predicted phases of these elements, in the same method. Most of those were relaxed by a learned potential and then loosely by DFT, which in a few left the potential's cell as it was.", "A label such as As1 counts that element's sites, in the structure's order.", "Our list of phases has no other structure of this formula, so none was compared.", "The gap in r²SCAN is typically 20 to 30% too narrow, by our tests."], "structure": {"cell": {"a": 5.126, "c": 11.577}, "sites": [["Sr", "2a", 0, 0, 0], ["Ce", "2c", 0, 0.5, 0.25], ["As", "2b", 0, 0, 0.5], ["As", "2d", 0, 0.5, 0.75], ["O", "8g", 0.1257, 0.2443, 0.4178], ["O", "8g", 0.1495, 0.7458, 0.8224]], "relaxed_in": "r²SCAN", "before_relaxation": {"source": "a calculated one from the Alexandria database", "space_group": "I-4", "cell": {"a": 5.188, "c": 11.721}, "sites": [["Sr", "2a", 0, 0, 0], ["Ce", "2c", 0, 0.5, 0.25], ["As", "2b", 0, 0, 0.5], ["As", "2d", 0, 0.5, 0.75], ["O", "8g", 0.1276, 0.246, 0.4176], ["O", "8g", 0.1526, 0.7473, 0.8223]]}}, "values": {"formation_energy_eV_per_atom": -2.381, "energy_above_hull_meV_per_atom": 0, "cohesive_energy_eV_per_atom": 5.23, "band_gap_eV": 1.58, "gap_is_direct": false, "least_direct_gap_eV": 1.6, "density_g_per_cm3": 5.52, "volume_Å3_per_atom": 12.67, "magnetic_order": "none", "dimensions_of_bonding": 3, "is_polar": false, "nearest_neighbours_Å": {"As–O": 1.7, "Ce–O": 2.37, "Sr–O": 2.51}, "neighbours": {"Sr": "8 O (4 at 2.51 and 4 at 2.55 Å) [SrO₈ triangular dodecahedron]", "Ce": "8 O (4 at 2.37 and 4 at 2.43 Å) [CeO₈ triangular dodecahedron]", "As1": "4 O at 1.70 Å [AsO₄ tetrahedron]", "As2": "4 O at 1.70 Å [AsO₄ tetrahedron, angles 104 to 121°]", "O1": "1 As at 1.70 Å, 1 Ce at 2.43 Å and 1 Sr at 2.51 Å", "O2": "1 As at 1.70 Å, 1 Ce at 2.37 Å and 1 Sr at 2.55 Å"}, "shortest_distances_of_other_pairs_Å": {"Sr–Ce": 3.87}, "lowest_mixture_of_other_formulas": [{"formula": "SrAs2O6", "space_group": "P6_3/mcm", "share_of_atoms": 0.75, "formation_energy_eV_per_atom": -1.934, "structure_is_from": "the Materials Project"}, {"formula": "CeO2", "space_group": "Fm-3m", "share_of_atoms": 0.25, "formation_energy_eV_per_atom": -3.718, "structure_is_from": "the Materials Project"}], "energy_above_that_mixture_meV_per_atom": -1}, "notes_on_the_results": {"notes": ["Through its 8 O, Sr shares edges with 4 Ce, and corners with 8 As. Through its 8 O, Ce shares edges with 4 Sr, and corners with 8 As. Through its 4 O, each As shares corners with 4 Sr and 4 Ce.", "The formation energy is relative to fcc Sr (ferromagnetic in r²SCAN, unlike the real metal; the moments lower that metal by about 8 meV per Sr atom), fcc Ce, black As (not its usual form) and O₂ molecules.", "No moments survive from a start with parallel spins.", "The band gap is indirect, from the zone-boundary point k = (0.5, 0.5, 0) to a point near k = (0.22, 0.35, 0). The least direct gap lies at the zone-boundary point k = (0.5, 0.5, 0). Here k is in the reciprocal axes of the conventional cell."]}, "run_times": {"relaxation_and_ground_state": ["The learned potential PET-MAD, first guess at the structure, which DFT may not use (12 atoms): 15 s on 4 vCPUs (AMD EPYC).", "r²SCAN single point, 2 runs (12 atoms): 13 s (256 k-points) and 18 s (75 k-points, spin-polarised) on 4 vCPUs (Intel Xeon).", "r²SCAN relaxation (12 atoms, 75 k-points, 5 steps): 19 s on 4 vCPUs (Intel Xeon).", "r²SCAN single point with band energies, 2 runs (12 atoms, 75 k-points): 15 s (bands at 81 k-points) and 18 s (bands at 21 k-points) on 4 vCPUs (Intel Xeon).", "Together these used 6.5 vCPU-minutes."]}}